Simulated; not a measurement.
{"formula": "MgAg2Au2Ga", "space_group": "Pmc2_1", "property": "plasma frequency and Fermi velocity", "method": {"name": "r²SCAN", "program": "The DFT code and BoltzTraP2 26.3.1", "known_error": "In our tests on 28 metals, its plasma frequencies missed the measured ones by 13% in the median and were mostly too high, most of all in the magnets Fe and FeSn, at 1.7 and 2.6 times the measured."}, "notes": ["BoltzTraP2 interpolated the bands from 1144 irreducible k-points. The sums over the Fermi surface are at 300 K, without spin–orbit coupling. The plasma frequency is Drude's, unscreened. All electrons are taken to have one mean free path λ, which isn't calculated. Correlations that make electrons heavier are left out."], "values": {"plasma_frequency_eV": 6.32, "rms_fermi_velocity_1e5_m_per_s": 9.93, "resistivity_times_mean_free_path_1e-16_ohm_m2": 13.0, "lowest_plasma_frequency_eV": 5.72, "highest_plasma_frequency_eV": 7.34, "resistivity_times_mean_free_path_along_best_axis_1e-16_ohm_m2": 9.97, "resistivity_times_mean_free_path_along_worst_axis_1e-16_ohm_m2": 15.8}, "structure": {"cell": {"a": 4.589, "b": 7.884, "c": 5.831}, "sites": [["Mg", "2a", 0, 0.0041, 0], ["Ag", "2a", 0, 0.3374, 0.2597], ["Ag", "2b", 0.5, 0.4891, 0.0024], ["Au", "2a", 0, 0.3124, 0.7602], ["Au", "2b", 0.5, 0.1393, 0.2538], ["Ga", "2b", 0.5, 0.1856, 0.7231]], "relaxed_in": "r²SCAN", "starting_structure": "a calculated one from the Alexandria database"}, "ground_state": {"method": "r²SCAN", "program": "dft", "energy_above_hull_meV_per_atom": 55, "magnetic_order": "none"}, "notes_on_the_results": {"notes": ["The plasma frequency is 7.34 eV along a, 5.78 along c and 5.72 along b, with a root mean square of 6.32. On their own k-mesh, these sums have 0.27 states per eV and atom at the Fermi level.", "The resistivity times λ is 9.97 × 10⁻¹⁶ Ω m² along a, 14.9 along c and 15.8 along b, with a harmonic mean of 13.0."]}, "run_times": {"this_property": ["r²SCAN single point with band energies, 8 runs (12 atoms, 224 k-points): from 19 s (bands at 72 k-points) to 95 s (bands at 320 k-points) on 16 vCPUs, summing to 5.5 min.", "BoltzTraP2, band interpolation and Boltzmann transport, 4 runs (12 atoms): from 12 s (6 bands, 440 irreducible k-points) to 17 s (6 bands, 1,144 irreducible k-points) on 4 vCPUs (Intel Xeon), summing to 57 s.", "Together these used 92 vCPU-minutes."]}}